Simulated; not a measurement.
{"formula": "VMo7", "space_group": "P4/mmm", "property": "relaxed structure and formation energy", "method": {"name": "r²SCAN", "program": "dft", "known_error": "On alloys and other crystals with few anions or none in our tests, it missed measured formation enthalpies by 0.05 eV per atom and volumes by 1.5% on average. Its competing phases and elements may have used one too. Put on one zero, their energies agreed within 0.13 meV per atom in nine of ten, but about one magnetic run in fifty ended in another state."}, "notes": ["A learned potential took the relaxation's first steps, and DFT finished it. No distortion of lower symmetry was looked for, except any that an order of spins or orbitals brings, so the crystal may be unstable against one.", "The hull is built from a list of measured and predicted phases of these elements, in the same method. Most of those were relaxed by a learned potential and then loosely by DFT, which in a few left the potential's cell as it was.", "In our tests the cohesive energies of 22 transition metals missed by 0.4 eV per atom on average, and a compound carries its elements' errors in proportion.", "The states at the Fermi level are averaged over about 0.1 eV.", "A label such as Mo1 counts that element's sites, in the structure's order.", "The formation energy is relative to bcc V and bcc Mo.", "Our list of phases has no other structure of this formula, so none was compared."], "structure": {"cell": {"a": 4.426, "c": 6.262}, "sites": [["V", "1a", 0, 0, 0], ["Mo", "1b", 0, 0, 0.5], ["Mo", "1c", 0.5, 0.5, 0], ["Mo", "1d", 0.5, 0.5, 0.5], ["Mo", "4i", 0, 0.5, 0.2478]], "relaxed_in": "r²SCAN", "before_relaxation": {"source": "a calculated one from the Open Quantum Materials Database", "space_group": "P4/mmm", "cell": {"a": 4.44, "c": 6.284}, "sites": [["V", "1a", 0, 0, 0], ["Mo", "1b", 0, 0, 0.5], ["Mo", "1c", 0.5, 0.5, 0], ["Mo", "1d", 0.5, 0.5, 0.5], ["Mo", "4i", 0, 0.5, 0.2471]]}}, "values": {"formation_energy_eV_per_atom": -0.058, "energy_above_hull_meV_per_atom": 1, "cohesive_energy_eV_per_atom": 5.57, "band_gap_eV": 0.0, "states_at_fermi_level_per_eV_per_atom": 0.48, "unenhanced_sommerfeld_coefficient_mJ_per_K2_per_mol_of_atoms": 1.12, "density_g_per_cm3": 9.78, "volume_Å3_per_atom": 15.33, "magnetic_order": "none", "dimensions_of_bonding": 3, "is_polar": false, "nearest_neighbours_Å": {"Mo–Mo": 2.7, "V–Mo": 2.7}, "neighbours": {"V": "14 Mo (8 at 2.70 and 6 at 3.13 Å)", "Mo1": "12 Mo (8 at 2.72 and 4 at 3.13 Å) and 2 V at 3.13 Å", "Mo2": "10 Mo (8 at 2.70 and 2 at 3.13 Å) and 4 V at 3.13 Å", "Mo3": "14 Mo (8 at 2.72 and 6 at 3.13 Å)", "Mo4": "2 V at 2.70 Å and 12 Mo (6 at 2.70 to 2.72 and 6 at 3.10 to 3.16 Å)"}, "lowest_mixture_of_other_formulas": [{"formula": "VMo5", "space_group": "Cmmm", "share_of_atoms": 0.5, "formation_energy_eV_per_atom": -0.078, "structure_is_from": "Alexandria"}, {"formula": "VMo11", "space_group": "Immm", "share_of_atoms": 0.5, "formation_energy_eV_per_atom": -0.041, "structure_is_by_analogy": true}], "energy_above_that_mixture_meV_per_atom": 1}, "notes_on_the_results": {"notes": ["The relaxed crystal is itself among the listed phases, one from OQMD.", "No lower state came from starting with parallel or opposed spins."]}, "run_times": {"relaxation_and_ground_state": ["The learned potential PET-OMat, first guess at the structure, which DFT may not use (8 atoms): 9 s on 4 vCPUs (AMD EPYC).", "r²SCAN single point, 9 runs: from 6 s (8 atoms, 256 k-points, light settings) to 23 s (16 atoms, 128 k-points, spin-polarised, light settings) on 4 vCPUs (AMD EPYC), summing to 2.0 min.", "r²SCAN single point (16 atoms, 128 k-points, spin-polarised, light settings): 15 s on 16 vCPUs (AMD EPYC).", "r²SCAN relaxation (8 atoms, 294 k-points, 6 steps): 12 s on 4 vCPUs (AMD EPYC).", "r²SCAN relaxation (8 atoms, 720 k-points, 5 steps): 9 s on 16 vCPUs (AMD EPYC).", "r²SCAN single point with band energies (8 atoms, 392 k-points, bands at 186 k-points): 14 s on 4 vCPUs (AMD EPYC).", "Together these used 17 vCPU-minutes."]}}